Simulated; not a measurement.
{"series": "the vacancy at site 71 in a stack of amorphous HfO₂ on amorphous SiO₂, and in stacks of the same bonding, by the share of Zr among Hf and Zr", "what_changes": "the share of Zr among Hf and Zr", "about": "These values are gathered from the members' own records, and the series may have further members that aren't given here. A pair of members is compared in the methods that have both. The methods disagree on it if two put it in opposite orders, each by more than any stated margin, and it's otherwise too close to tell if one is within that margin. Signs are counted likewise. A percentage is null where the mean size is within the margin. Agreement between methods doesn't show that they're right.", "quantities": [{"quantity": "the level +2/+1, in eV over the valence edge that each member names", "methods_and_checks": ["Plane-wave PAW DFT, with waves that fade out about a cutoff of 510 eV and end at 561, the one k-point (¼, ¼, ¼) and 0.01 eV of Gaussian smearing. The meta-GGA r²SCAN and the screened hybrid HSE06 each relaxed all the atoms, at a fixed lattice. Each cell is a periodic stack of 200 to 350 atoms or so, and a charge's images are corrected for in a model of layered dielectrics. Each charge has the lowest form that a search found near that site with the charge kept at the defect. Where a level lies outside the stack's gap, one of its charges is only metastable, and may lie several eV over a form that gives its carrier to the bands. A layer's band edges are calculated apart, in the same functional on a k-mesh, and lined up by the potential at its inner atoms. They are the bulk material's, and lack a thin layer's confinement, though a monolayer's are those of the lone sheet. A crystal's have r²SCAN's shift from spin–orbit coupling, which nothing else has, and a glass's lie in the tails of its bands. Against 10 measured levels of dangling bonds at Si and SiC under SiO₂, HSE06 was 0.58 eV off on average (28% of the gap). That failed our check, as it did no better between like cases than predicting no change. On Si its +1/0 levels were on average 0.31 eV too low (28%), and its 0/−1 levels 0.13 eV too high (12%). On SiC those of a C adatom over a second-layer C, which may not be the measured centre, were 2.01 eV too high (62%). Against 46 measured levels of main-group defects in bulk crystals, placed in the middle of such stacks' channels, HSE06 gave a value for 43, and was 0.13 eV off on average (7% of the gap). That missed our marks, but beat predicting no change between like cases. Against 24 measured levels of transition metals placed likewise, HSE06 was 0.18 eV off on average (13% of the gap). That passed our check. Against 9 measured levels in insulators, which are less surely assigned, HSE06 gave a value for 7, and was 0.54 eV off on average (8% of the insulator's calculated gap), mostly too low. That missed our marks, but beat predicting no change between like cases. Against 36 measured valence offsets at insulators, HSE06 was 0.73 eV off on average (36% of their size), mostly too low. That missed our marks, but beat predicting no change between like cases. HSE06's isotropic hyperfine couplings were a median of 22% from 9 measured ones. That missed our marks, but beat predicting no change between like cases. No vacancy was annealed. An ionic glass can close up around an ionised one, so charge +2 may reach lower forms, which would raise its levels. In two bulk cells of amorphous IGZO, anneals gained 0.5 to 0.9 eV, though much of that may have been the glass's own ageing."], "members": [{"member": "0%: a vacancy of O, 0.3 Å into the amorphous HfO₂ from interface 1, amorphous HfO₂ under amorphous SiO₂ (at O71, which was bonded to one Hf and one Si), from the valence edge of amorphous HfO₂", "note": "In HSE06 these two charges are never the lowest together. ", "HSE06": 3.99, "HISS": 4.53, "TASK": 3.81, "r²SCAN": 3.11}, {"member": "50%: a vacancy of O, 0.3 Å into the amorphous Hf₀.₅Zr₀.₅O₂ from interface 1, amorphous Hf₀.₅Zr₀.₅O₂ under amorphous SiO₂ (at O71, which was bonded to one Si and one Zr), from the valence edge of amorphous Hf₀.₅Zr₀.₅O₂", "note": "In HSE06 these two charges are never the lowest together. ", "HSE06": 4.09, "HISS": 4.61, "TASK": 3.96, "r²SCAN": 3.22}, {"member": "100%: a vacancy of O, 0.3 Å into the amorphous ZrO₂ from interface 1, amorphous ZrO₂ under amorphous SiO₂ (at O71, which was bonded to one Si and one Zr), from the valence edge of amorphous ZrO₂", "note": "In HSE06 these two charges are never the lowest together. ", "HSE06": 4.13, "HISS": 4.64, "TASK": 4.0, "r²SCAN": 3.28}], "agreement": {"margin": 0.05, "HISS against HSE06": {"on_each_member's_sign": {"agree": 3, "disagree": 0}, "on_each_pair's_order": {"agree": 2, "disagree": 0, "too_close_to_tell": 1}, "mean_difference": 0.523, "mean_absolute_difference_as_percent_of_the_mean_size": 12.9, "mean_absolute_difference_in_changes_between_members_as_percent_of_their_mean_size": 21.4}, "TASK against HSE06": {"on_each_member's_sign": {"agree": 3, "disagree": 0}, "on_each_pair's_order": {"agree": 2, "disagree": 0, "too_close_to_tell": 1}, "mean_difference": -0.147, "mean_absolute_difference_as_percent_of_the_mean_size": 3.6, "mean_absolute_difference_in_changes_between_members_as_percent_of_their_mean_size": 35.7}, "r²SCAN against HSE06": {"on_each_member's_sign": {"agree": 3, "disagree": 0}, "on_each_pair's_order": {"agree": 2, "disagree": 0, "too_close_to_tell": 1}, "mean_difference": -0.867, "mean_absolute_difference_as_percent_of_the_mean_size": 21.3, "mean_absolute_difference_in_changes_between_members_as_percent_of_their_mean_size": 21.4}}}, {"quantity": "the level +2/0, in eV over the valence edge that each member names", "methods_and_checks": ["Plane-wave PAW DFT, with waves that fade out about a cutoff of 510 eV and end at 561, the one k-point (¼, ¼, ¼) and 0.01 eV of Gaussian smearing. The meta-GGA r²SCAN and the screened hybrid HSE06 each relaxed all the atoms, at a fixed lattice. Each cell is a periodic stack of 200 to 350 atoms or so, and a charge's images are corrected for in a model of layered dielectrics. Each charge has the lowest form that a search found near that site with the charge kept at the defect. Where a level lies outside the stack's gap, one of its charges is only metastable, and may lie several eV over a form that gives its carrier to the bands. A layer's band edges are calculated apart, in the same functional on a k-mesh, and lined up by the potential at its inner atoms. They are the bulk material's, and lack a thin layer's confinement, though a monolayer's are those of the lone sheet. A crystal's have r²SCAN's shift from spin–orbit coupling, which nothing else has, and a glass's lie in the tails of its bands. Against 10 measured levels of dangling bonds at Si and SiC under SiO₂, HSE06 was 0.58 eV off on average (28% of the gap). That failed our check, as it did no better between like cases than predicting no change. On Si its +1/0 levels were on average 0.31 eV too low (28%), and its 0/−1 levels 0.13 eV too high (12%). On SiC those of a C adatom over a second-layer C, which may not be the measured centre, were 2.01 eV too high (62%). Against 46 measured levels of main-group defects in bulk crystals, placed in the middle of such stacks' channels, HSE06 gave a value for 43, and was 0.13 eV off on average (7% of the gap). That missed our marks, but beat predicting no change between like cases. Against 24 measured levels of transition metals placed likewise, HSE06 was 0.18 eV off on average (13% of the gap). That passed our check. Against 9 measured levels in insulators, which are less surely assigned, HSE06 gave a value for 7, and was 0.54 eV off on average (8% of the insulator's calculated gap), mostly too low. That missed our marks, but beat predicting no change between like cases. Against 36 measured valence offsets at insulators, HSE06 was 0.73 eV off on average (36% of their size), mostly too low. That missed our marks, but beat predicting no change between like cases. HSE06's isotropic hyperfine couplings were a median of 22% from 9 measured ones. That missed our marks, but beat predicting no change between like cases. No vacancy was annealed. An ionic glass can close up around an ionised one, so charge +2 may reach lower forms, which would raise its levels. In two bulk cells of amorphous IGZO, anneals gained 0.5 to 0.9 eV, though much of that may have been the glass's own ageing."], "members": [{"member": "0%: a vacancy of O, 0.3 Å into the amorphous HfO₂ from interface 1, amorphous HfO₂ under amorphous SiO₂ (at O71, which was bonded to one Hf and one Si), from the valence edge of amorphous HfO₂", "HSE06": 3.16, "HISS": 3.73, "TASK": 2.87, "r²SCAN": 2.38}, {"member": "50%: a vacancy of O, 0.3 Å into the amorphous Hf₀.₅Zr₀.₅O₂ from interface 1, amorphous Hf₀.₅Zr₀.₅O₂ under amorphous SiO₂ (at O71, which was bonded to one Si and one Zr), from the valence edge of amorphous Hf₀.₅Zr₀.₅O₂", "HSE06": 3.26, "HISS": 3.82, "TASK": 2.99, "r²SCAN": 2.49}, {"member": "100%: a vacancy of O, 0.3 Å into the amorphous ZrO₂ from interface 1, amorphous ZrO₂ under amorphous SiO₂ (at O71, which was bonded to one Si and one Zr), from the valence edge of amorphous ZrO₂", "HSE06": 3.3, "HISS": 3.85, "TASK": 3.03, "r²SCAN": 2.54}], "agreement": {"margin": 0.05, "HISS against HSE06": {"on_each_member's_sign": {"agree": 3, "disagree": 0}, "on_each_pair's_order": {"agree": 2, "disagree": 0, "too_close_to_tell": 1}, "mean_absolute_difference_as_percent_of_the_mean_size": 17.3, "mean_absolute_difference_in_changes_between_members_as_percent_of_their_mean_size": 14.3}, "TASK against HSE06": {"on_each_member's_sign": {"agree": 3, "disagree": 0}, "on_each_pair's_order": {"agree": 2, "disagree": 0, "too_close_to_tell": 1}, "mean_difference": -0.277, "mean_absolute_difference_as_percent_of_the_mean_size": 8.5, "mean_absolute_difference_in_changes_between_members_as_percent_of_their_mean_size": 14.3}, "r²SCAN against HSE06": {"on_each_member's_sign": {"agree": 3, "disagree": 0}, "on_each_pair's_order": {"agree": 2, "disagree": 0, "too_close_to_tell": 1}, "mean_difference": -0.77, "mean_absolute_difference_as_percent_of_the_mean_size": 23.8, "mean_absolute_difference_in_changes_between_members_as_percent_of_their_mean_size": 14.3}}}, {"quantity": "the level +1/0, in eV over the valence edge that each member names", "methods_and_checks": ["Plane-wave PAW DFT, with waves that fade out about a cutoff of 510 eV and end at 561, the one k-point (¼, ¼, ¼) and 0.01 eV of Gaussian smearing. The meta-GGA r²SCAN and the screened hybrid HSE06 each relaxed all the atoms, at a fixed lattice. Each cell is a periodic stack of 200 to 350 atoms or so, and a charge's images are corrected for in a model of layered dielectrics. Each charge has the lowest form that a search found near that site with the charge kept at the defect. Where a level lies outside the stack's gap, one of its charges is only metastable, and may lie several eV over a form that gives its carrier to the bands. A layer's band edges are calculated apart, in the same functional on a k-mesh, and lined up by the potential at its inner atoms. They are the bulk material's, and lack a thin layer's confinement, though a monolayer's are those of the lone sheet. A crystal's have r²SCAN's shift from spin–orbit coupling, which nothing else has, and a glass's lie in the tails of its bands. Against 10 measured levels of dangling bonds at Si and SiC under SiO₂, HSE06 was 0.58 eV off on average (28% of the gap). That failed our check, as it did no better between like cases than predicting no change. On Si its +1/0 levels were on average 0.31 eV too low (28%), and its 0/−1 levels 0.13 eV too high (12%). On SiC those of a C adatom over a second-layer C, which may not be the measured centre, were 2.01 eV too high (62%). Against 46 measured levels of main-group defects in bulk crystals, placed in the middle of such stacks' channels, HSE06 gave a value for 43, and was 0.13 eV off on average (7% of the gap). That missed our marks, but beat predicting no change between like cases. Against 24 measured levels of transition metals placed likewise, HSE06 was 0.18 eV off on average (13% of the gap). That passed our check. Against 9 measured levels in insulators, which are less surely assigned, HSE06 gave a value for 7, and was 0.54 eV off on average (8% of the insulator's calculated gap), mostly too low. That missed our marks, but beat predicting no change between like cases. Against 36 measured valence offsets at insulators, HSE06 was 0.73 eV off on average (36% of their size), mostly too low. That missed our marks, but beat predicting no change between like cases. HSE06's isotropic hyperfine couplings were a median of 22% from 9 measured ones. That missed our marks, but beat predicting no change between like cases. No vacancy was annealed. An ionic glass can close up around an ionised one, so charge +2 may reach lower forms, which would raise its levels. In two bulk cells of amorphous IGZO, anneals gained 0.5 to 0.9 eV, though much of that may have been the glass's own ageing."], "members": [{"member": "0%: a vacancy of O, 0.3 Å into the amorphous HfO₂ from interface 1, amorphous HfO₂ under amorphous SiO₂ (at O71, which was bonded to one Hf and one Si), from the valence edge of amorphous HfO₂", "note": "In HSE06 these two charges are never the lowest together. ", "HSE06": 2.33, "HISS": 2.93, "TASK": 1.93, "r²SCAN": 1.65}, {"member": "50%: a vacancy of O, 0.3 Å into the amorphous Hf₀.₅Zr₀.₅O₂ from interface 1, amorphous Hf₀.₅Zr₀.₅O₂ under amorphous SiO₂ (at O71, which was bonded to one Si and one Zr), from the valence edge of amorphous Hf₀.₅Zr₀.₅O₂", "note": "In HSE06 these two charges are never the lowest together. ", "HSE06": 2.43, "HISS": 3.02, "TASK": 2.01, "r²SCAN": 1.76}, {"member": "100%: a vacancy of O, 0.3 Å into the amorphous ZrO₂ from interface 1, amorphous ZrO₂ under amorphous SiO₂ (at O71, which was bonded to one Si and one Zr), from the valence edge of amorphous ZrO₂", "note": "In HSE06 these two charges are never the lowest together. ", "HSE06": 2.47, "HISS": 3.05, "TASK": 2.06, "r²SCAN": 1.79}], "agreement": {"margin": 0.05, "HISS against HSE06": {"on_each_member's_sign": {"agree": 3, "disagree": 0}, "on_each_pair's_order": {"agree": 2, "disagree": 0, "too_close_to_tell": 1}, "mean_difference": 0.59, "mean_absolute_difference_as_percent_of_the_mean_size": 24.5, "mean_absolute_difference_in_changes_between_members_as_percent_of_their_mean_size": 14.3}, "TASK against HSE06": {"on_each_member's_sign": {"agree": 3, "disagree": 0}, "on_each_pair's_order": {"agree": 2, "disagree": 0, "too_close_to_tell": 1}, "mean_difference": -0.41, "mean_absolute_difference_as_percent_of_the_mean_size": 17.0, "mean_absolute_difference_in_changes_between_members_as_percent_of_their_mean_size": 14.3}, "r²SCAN against HSE06": {"on_each_member's_sign": {"agree": 3, "disagree": 0}, "on_each_pair's_order": {"agree": 2, "disagree": 0, "too_close_to_tell": 1}, "mean_difference": -0.677, "mean_absolute_difference_as_percent_of_the_mean_size": 28.1, "mean_absolute_difference_in_changes_between_members_as_percent_of_their_mean_size": 7.1}}}, {"quantity": "the formation energy of charge +2, in eV, with atoms exchanged with their elements and the Fermi level at the valence edge that each member names", "methods_and_checks": ["Plane-wave PAW DFT, with waves that fade out about a cutoff of 510 eV and end at 561, the one k-point (¼, ¼, ¼) and 0.01 eV of Gaussian smearing. The meta-GGA r²SCAN and the screened hybrid HSE06 each relaxed all the atoms, at a fixed lattice. Each cell is a periodic stack of 200 to 350 atoms or so, and a charge's images are corrected for in a model of layered dielectrics. Each charge has the lowest form that a search found near that site with the charge kept at the defect. Where a level lies outside the stack's gap, one of its charges is only metastable, and may lie several eV over a form that gives its carrier to the bands. A layer's band edges are calculated apart, in the same functional on a k-mesh, and lined up by the potential at its inner atoms. They are the bulk material's, and lack a thin layer's confinement, though a monolayer's are those of the lone sheet. A crystal's have r²SCAN's shift from spin–orbit coupling, which nothing else has, and a glass's lie in the tails of its bands. Against 10 measured levels of dangling bonds at Si and SiC under SiO₂, HSE06 was 0.58 eV off on average (28% of the gap). That failed our check, as it did no better between like cases than predicting no change. On Si its +1/0 levels were on average 0.31 eV too low (28%), and its 0/−1 levels 0.13 eV too high (12%). On SiC those of a C adatom over a second-layer C, which may not be the measured centre, were 2.01 eV too high (62%). Against 46 measured levels of main-group defects in bulk crystals, placed in the middle of such stacks' channels, HSE06 gave a value for 43, and was 0.13 eV off on average (7% of the gap). That missed our marks, but beat predicting no change between like cases. Against 24 measured levels of transition metals placed likewise, HSE06 was 0.18 eV off on average (13% of the gap). That passed our check. Against 9 measured levels in insulators, which are less surely assigned, HSE06 gave a value for 7, and was 0.54 eV off on average (8% of the insulator's calculated gap), mostly too low. That missed our marks, but beat predicting no change between like cases. Against 36 measured valence offsets at insulators, HSE06 was 0.73 eV off on average (36% of their size), mostly too low. That missed our marks, but beat predicting no change between like cases. HSE06's isotropic hyperfine couplings were a median of 22% from 9 measured ones. That missed our marks, but beat predicting no change between like cases. No vacancy was annealed. An ionic glass can close up around an ionised one, so charge +2 may reach lower forms, which would raise its levels. In two bulk cells of amorphous IGZO, anneals gained 0.5 to 0.9 eV, though much of that may have been the glass's own ageing."], "members": [{"member": "0%: a vacancy of O, 0.3 Å into the amorphous HfO₂ from interface 1, amorphous HfO₂ under amorphous SiO₂ (at O71, which was bonded to one Hf and one Si), from the valence edge of amorphous HfO₂", "HISS": -1.64}, {"member": "50%: a vacancy of O, 0.3 Å into the amorphous Hf₀.₅Zr₀.₅O₂ from interface 1, amorphous Hf₀.₅Zr₀.₅O₂ under amorphous SiO₂ (at O71, which was bonded to one Si and one Zr), from the valence edge of amorphous Hf₀.₅Zr₀.₅O₂", "HISS": -1.83}, {"member": "100%: a vacancy of O, 0.3 Å into the amorphous ZrO₂ from interface 1, amorphous ZrO₂ under amorphous SiO₂ (at O71, which was bonded to one Si and one Zr), from the valence edge of amorphous ZrO₂", "HSE06": -1.19, "HISS": -1.87}]}, {"quantity": "the formation energy of charge +1, in eV, with atoms exchanged with their elements and the Fermi level at the valence edge that each member names", "methods_and_checks": ["Plane-wave PAW DFT, with waves that fade out about a cutoff of 510 eV and end at 561, the one k-point (¼, ¼, ¼) and 0.01 eV of Gaussian smearing. The meta-GGA r²SCAN and the screened hybrid HSE06 each relaxed all the atoms, at a fixed lattice. Each cell is a periodic stack of 200 to 350 atoms or so, and a charge's images are corrected for in a model of layered dielectrics. Each charge has the lowest form that a search found near that site with the charge kept at the defect. Where a level lies outside the stack's gap, one of its charges is only metastable, and may lie several eV over a form that gives its carrier to the bands. A layer's band edges are calculated apart, in the same functional on a k-mesh, and lined up by the potential at its inner atoms. They are the bulk material's, and lack a thin layer's confinement, though a monolayer's are those of the lone sheet. A crystal's have r²SCAN's shift from spin–orbit coupling, which nothing else has, and a glass's lie in the tails of its bands. Against 10 measured levels of dangling bonds at Si and SiC under SiO₂, HSE06 was 0.58 eV off on average (28% of the gap). That failed our check, as it did no better between like cases than predicting no change. On Si its +1/0 levels were on average 0.31 eV too low (28%), and its 0/−1 levels 0.13 eV too high (12%). On SiC those of a C adatom over a second-layer C, which may not be the measured centre, were 2.01 eV too high (62%). Against 46 measured levels of main-group defects in bulk crystals, placed in the middle of such stacks' channels, HSE06 gave a value for 43, and was 0.13 eV off on average (7% of the gap). That missed our marks, but beat predicting no change between like cases. Against 24 measured levels of transition metals placed likewise, HSE06 was 0.18 eV off on average (13% of the gap). That passed our check. Against 9 measured levels in insulators, which are less surely assigned, HSE06 gave a value for 7, and was 0.54 eV off on average (8% of the insulator's calculated gap), mostly too low. That missed our marks, but beat predicting no change between like cases. Against 36 measured valence offsets at insulators, HSE06 was 0.73 eV off on average (36% of their size), mostly too low. That missed our marks, but beat predicting no change between like cases. HSE06's isotropic hyperfine couplings were a median of 22% from 9 measured ones. That missed our marks, but beat predicting no change between like cases. No vacancy was annealed. An ionic glass can close up around an ionised one, so charge +2 may reach lower forms, which would raise its levels. In two bulk cells of amorphous IGZO, anneals gained 0.5 to 0.9 eV, though much of that may have been the glass's own ageing."], "members": [{"member": "0%: a vacancy of O, 0.3 Å into the amorphous HfO₂ from interface 1, amorphous HfO₂ under amorphous SiO₂ (at O71, which was bonded to one Hf and one Si), from the valence edge of amorphous HfO₂", "HSE06": 3.07, "HISS": 2.89, "r²SCAN": 4.01}, {"member": "50%: a vacancy of O, 0.3 Å into the amorphous Hf₀.₅Zr₀.₅O₂ from interface 1, amorphous Hf₀.₅Zr₀.₅O₂ under amorphous SiO₂ (at O71, which was bonded to one Si and one Zr), from the valence edge of amorphous Hf₀.₅Zr₀.₅O₂", "HSE06": 2.96, "HISS": 2.78, "r²SCAN": 3.88}, {"member": "100%: a vacancy of O, 0.3 Å into the amorphous ZrO₂ from interface 1, amorphous ZrO₂ under amorphous SiO₂ (at O71, which was bonded to one Si and one Zr), from the valence edge of amorphous ZrO₂", "HSE06": 2.93, "HISS": 2.76, "r²SCAN": 3.84}], "agreement": {"margin": 0.05, "all methods": {"on_each_member's_sign": {"agree": 3, "disagree": 0}, "on_each_pair's_order": {"agree": 2, "disagree": 0, "too_close_to_tell": 1}}, "HISS against HSE06": {"on_each_member's_sign": {"agree": 3, "disagree": 0}, "on_each_pair's_order": {"agree": 2, "disagree": 0, "too_close_to_tell": 1}, "mean_difference": -0.177, "mean_absolute_difference_as_percent_of_the_mean_size": 5.9, "mean_absolute_difference_in_changes_between_members_as_percent_of_their_mean_size": 7.1}, "r²SCAN against HSE06": {"on_each_member's_sign": {"agree": 3, "disagree": 0}, "on_each_pair's_order": {"agree": 2, "disagree": 0, "too_close_to_tell": 1}, "mean_difference": 0.923, "mean_absolute_difference_as_percent_of_the_mean_size": 30.9, "mean_absolute_difference_in_changes_between_members_as_percent_of_their_mean_size": 21.4}}}, {"quantity": "the formation energy of charge 0, in eV, with atoms exchanged with their elements", "methods_and_checks": ["Plane-wave PAW DFT, with waves that fade out about a cutoff of 510 eV and end at 561, the one k-point (¼, ¼, ¼) and 0.01 eV of Gaussian smearing. The meta-GGA r²SCAN and the screened hybrid HSE06 each relaxed all the atoms, at a fixed lattice. Each cell is a periodic stack of 200 to 350 atoms or so, and a charge's images are corrected for in a model of layered dielectrics. Each charge has the lowest form that a search found near that site with the charge kept at the defect. Where a level lies outside the stack's gap, one of its charges is only metastable, and may lie several eV over a form that gives its carrier to the bands. A layer's band edges are calculated apart, in the same functional on a k-mesh, and lined up by the potential at its inner atoms. They are the bulk material's, and lack a thin layer's confinement, though a monolayer's are those of the lone sheet. A crystal's have r²SCAN's shift from spin–orbit coupling, which nothing else has, and a glass's lie in the tails of its bands. Against 10 measured levels of dangling bonds at Si and SiC under SiO₂, HSE06 was 0.58 eV off on average (28% of the gap). That failed our check, as it did no better between like cases than predicting no change. On Si its +1/0 levels were on average 0.31 eV too low (28%), and its 0/−1 levels 0.13 eV too high (12%). On SiC those of a C adatom over a second-layer C, which may not be the measured centre, were 2.01 eV too high (62%). Against 46 measured levels of main-group defects in bulk crystals, placed in the middle of such stacks' channels, HSE06 gave a value for 43, and was 0.13 eV off on average (7% of the gap). That missed our marks, but beat predicting no change between like cases. Against 24 measured levels of transition metals placed likewise, HSE06 was 0.18 eV off on average (13% of the gap). That passed our check. Against 9 measured levels in insulators, which are less surely assigned, HSE06 gave a value for 7, and was 0.54 eV off on average (8% of the insulator's calculated gap), mostly too low. That missed our marks, but beat predicting no change between like cases. Against 36 measured valence offsets at insulators, HSE06 was 0.73 eV off on average (36% of their size), mostly too low. That missed our marks, but beat predicting no change between like cases. HSE06's isotropic hyperfine couplings were a median of 22% from 9 measured ones. That missed our marks, but beat predicting no change between like cases. No vacancy was annealed. An ionic glass can close up around an ionised one, so charge +2 may reach lower forms, which would raise its levels. In two bulk cells of amorphous IGZO, anneals gained 0.5 to 0.9 eV, though much of that may have been the glass's own ageing."], "members": [{"member": "0%: a vacancy of O, 0.3 Å into the amorphous HfO₂ from interface 1, amorphous HfO₂ under amorphous SiO₂ (at O71, which was bonded to one Hf and one Si), from the valence edge of amorphous HfO₂", "HSE06": 5.41, "HISS": 5.81, "r²SCAN": 5.67}, {"member": "50%: a vacancy of O, 0.3 Å into the amorphous Hf₀.₅Zr₀.₅O₂ from interface 1, amorphous Hf₀.₅Zr₀.₅O₂ under amorphous SiO₂ (at O71, which was bonded to one Si and one Zr), from the valence edge of amorphous Hf₀.₅Zr₀.₅O₂", "HSE06": 5.39, "HISS": 5.8, "r²SCAN": 5.64}, {"member": "100%: a vacancy of O, 0.3 Å into the amorphous ZrO₂ from interface 1, amorphous ZrO₂ under amorphous SiO₂ (at O71, which was bonded to one Si and one Zr), from the valence edge of amorphous ZrO₂", "HSE06": 5.4, "HISS": 5.82, "r²SCAN": 5.63}], "agreement": {"margin": 0.05, "all methods": {"on_each_member's_sign": {"agree": 3, "disagree": 0}, "on_each_pair's_order": {"agree": 0, "disagree": 0, "too_close_to_tell": 3}}, "HISS against HSE06": {"on_each_member's_sign": {"agree": 3, "disagree": 0}, "on_each_pair's_order": {"agree": 0, "disagree": 0, "too_close_to_tell": 3}, "mean_difference": 0.41, "mean_absolute_difference_as_percent_of_the_mean_size": 7.6, "mean_absolute_difference_in_changes_between_members_as_percent_of_their_mean_size": null}, "r²SCAN against HSE06": {"on_each_member's_sign": {"agree": 3, "disagree": 0}, "on_each_pair's_order": {"agree": 0, "disagree": 0, "too_close_to_tell": 3}, "mean_difference": 0.247, "mean_absolute_difference_as_percent_of_the_mean_size": 4.6, "mean_absolute_difference_in_changes_between_members_as_percent_of_their_mean_size": null}}}]}